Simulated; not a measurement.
{"formula": "CaNi4In", "space_group": "F-43m", "property": "magnetocrystalline anisotropy and orbital moments", "method": {"name": "r²SCAN with spin–orbit coupling, by second variation with a local stand-in for r²SCAN's exchange–correlation kernel in the spins' response", "program": "dft", "known_error": "We haven't tested its orbital moments against measurements."}, "notes": ["Orbital moments are means over a site's atoms, within atomic spheres, in second variation, and positive where parallel to the atom's spin.", "The finest k-mesh has 432 points, with 58 empty bands and a smearing of 0.1 eV."], "caution": "The crystal's structure or ground state is in some doubt; see the notes after the results.", "values": {"anisotropy_constant_MJ_per_m3": null, "spin_magnetisation_T": 0.1, "orbital_moments_μB": {"spins along a": {"Ni": 0.016}}}, "structure": {"cell": {"a": 6.978}, "sites": [["Ca", "4a", 0, 0, 0], ["Ni", "16e", 0.6239, 0.6239, 0.6239], ["In", "4c", 0.25, 0.25, 0.25]], "relaxed_in": "r²SCAN", "starting_structure": "a calculated one from the Open Quantum Materials Database"}, "ground_state": {"method": "r²SCAN", "program": "dft", "energy_above_hull_meV_per_atom": 22, "magnetic_order": "ferromagnetic", "kind_of_order_is_decided_in_this_method": false}, "notes_on_the_results": {"notes": ["Spin–orbit coupling is added to the collinear state by second variation. In r²SCAN the spin moments within atomic spheres are Ca −0.03, Ni 0.22 μB.", "The crystal and its order are cubic, so to second order in the coupling no direction is favoured. The fourth-order constant that is left isn't calculated. In a metal it is usually some hundredths of a MJ/m³, but can be much more where an atom has a large orbital moment.", "The remaining notes are on the crystal's structure and ground state.", "The magnetic order is undecided, since the lowest states are too close to rank with confidence. DFT often gives a metal weak moments that the real one lacks, so this one's may not be real."]}, "run_times": {"this_property": ["r²SCAN single point with force-theorem magnetic anisotropy (6 atoms, 432 k-points, spin-polarised): 33 s on 4 vCPUs (AMD EPYC)."]}}